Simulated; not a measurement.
{"series": "Guests in place of Ru at 0.0 and 4.4 Å in Ru(10-11)", "what_changes": "the guest", "about": "These values are gathered from the members' own records, and the series may have further members that aren't given here. A pair of members is compared in the methods that have both. The methods disagree on it if two put it in opposite orders, each by more than any stated margin, and it's otherwise too close to tell if one is within that margin. Signs are counted likewise. A percentage is null where the mean size is within the margin. Agreement between methods doesn't show that they're right.", "quantities": [{"quantity": "the formation energy at the inner site, in eV", "methods_and_checks": ["Plane-wave PAW DFT in VASP 6.6.1, with its usual datasets at 450 eV. rev-vdW-DF2 made the structures, from the proposals of the learned potential PET-MAD. RPBE, BEEF-vdW and r²SCAN+rVV10 are single points on those, with all lengths scaled to each one's own lattice. The face is an ideal one, in a small cell with no other defect, and energies are electronic unless they say otherwise. The outer site is that element's outermost, and the inner one the deepest that was calculated on the same sublattice, each with its depth under the face's outermost atoms. B, C, N, O, P, S, the halogens, Ga, As, In and Sb are counted from their hydrides less H2, H from H2, Mn from its free atom, and the rest from their solids. Our check against measurements, mostly quoted ones, had only lone atoms in pure metals, with no halogen and only two on a lattice site. It added the interstitials' zero-point energies. For the deepest H's energy against the enthalpy of solution in the bulk, in 14 cases (H), rev-vdW-DF2 was off by a mean 0.11 eV (24% of their mean size), and by 21% in the changes between them, which met our mark. The first figure is 42% in RPBE, 52% in BEEF-vdW and 23% in r²SCAN+rVV10. For the face's state against the deepest, beside the enthalpy of segregation, in 15 cases (C, S, Si and H), rev-vdW-DF2 was off by a mean 0.29 eV (23% of their mean size), and by 56% in the changes between them, which missed our mark. The first figure is 25% in RPBE, 25% in BEEF-vdW and 30% in r²SCAN+rVV10. Those on a lattice site were off by 0.70 eV (50%) and 0.75 eV (79%), against measurements that we had marked beforehand as weak."], "members": [{"member": "H", "note": "At 0.0 Å the guest lies 2.2 Å off the site, at the side of the vacancy, whose own cost these energies include. At 4.4 Å the guest lies 1.1 Å off the site, at the side of the vacancy, whose own cost these energies include. The state at 0.3 Å isn't the lowest that was found. A structure with the guest over 2.4 Å from the site lies 0.09 eV lower, in rev-vdW-DF2 on the structures' mesh, and such structures weren't sought for themselves.", "rev-vdW-DF2": 2.6, "RPBE": 2.49, "BEEF-vdW": 2.67, "r²SCAN+rVV10": 2.59}, {"member": "B", "note": "The state at 2.3 Å has one of the film's atoms 1.3 Å off its site, so its energy includes that rearrangement."}, {"member": "C", "note": "At 0.0 Å the guest lies 1.9 Å off the site, beside or over the vacancy, rather than in it. At 4.4 Å the guest lies 1.6 Å off the site, beside or over the vacancy, rather than in it. The state at 2.3 Å isn't the lowest that was found. A structure with one of the film's atoms moved by over 1.5 Å lies 0.63 eV lower, in rev-vdW-DF2 on the structures' mesh, and such structures weren't sought for themselves.", "rev-vdW-DF2": 4.54, "RPBE": 4.65, "BEEF-vdW": 4.53, "r²SCAN+rVV10": 4.78}, {"member": "N", "note": "At 0.0 Å the guest lies 1.9 Å off the site, beside or over the vacancy, rather than in it. At 4.4 Å the guest lies 1.7 Å off the site, beside or over the vacancy, rather than in it.", "rev-vdW-DF2": 4.07, "RPBE": 4.3, "BEEF-vdW": 4.17, "r²SCAN+rVV10": 4.27}, {"member": "O", "note": "At 0.0 Å the guest lies 2.2 Å off the site, beside or over the vacancy, rather than in it. At 4.4 Å the guest lies 1.0 Å off the site, beside or over the vacancy, rather than in it. The state at 0.3 Å isn't the lowest that was found. A structure with the guest over 2.4 Å from the site lies 0.07 eV lower, in rev-vdW-DF2 on the structures' mesh, and such structures weren't sought for themselves. The state at 2.3 Å isn't the lowest that was found. A structure with the guest over 2.4 Å from the site lies 1.59 eV lower, in rev-vdW-DF2 on the structures' mesh, and such structures weren't sought for themselves.", "rev-vdW-DF2": 3.78, "RPBE": 4.07, "BEEF-vdW": 3.86, "r²SCAN+rVV10": 3.87}, {"member": "F", "note": "At 0.0 Å the guest lies 2.3 Å off the site, beside or over the vacancy, rather than in it.", "rev-vdW-DF2": 4.46, "RPBE": 4.68, "BEEF-vdW": 4.38, "r²SCAN+rVV10": 4.41}, {"member": "Mg"}, {"member": "Al", "RPBE": -0.7}, {"member": "Si"}, {"member": "P", "rev-vdW-DF2": 0.2, "BEEF-vdW": 0.3}, {"member": "Cl", "rev-vdW-DF2": 4.31, "RPBE": 4.87, "BEEF-vdW": 4.51, "r²SCAN+rVV10": 4.59}, {"member": "Ti", "rev-vdW-DF2": -1.09, "RPBE": -1.04, "BEEF-vdW": -1.1, "r²SCAN+rVV10": -1.16}, {"member": "Mn", "rev-vdW-DF2": -3.88, "RPBE": -3.21, "BEEF-vdW": -3.31, "r²SCAN+rVV10": -3.41}, {"member": "Co", "note": "The state at 2.3 Å has a moment in r²SCAN+rVV10 that differs from rev-vdW-DF2's by over 0.8 μB, so that method's structure may differ too. The state at 2.3 Å has almost no net moment in rev-vdW-DF2, and a second start, from scratch, found no lower state. The state at 4.4 Å has a moment in r²SCAN+rVV10 that differs from rev-vdW-DF2's by over 0.8 μB, so that method's structure may differ too. The state at 4.4 Å has almost no net moment in rev-vdW-DF2, and a second start, from scratch, found no lower state.", "BEEF-vdW": 0.4}, {"member": "Ni"}, {"member": "Cu"}, {"member": "Zn", "rev-vdW-DF2": 0.5}, {"member": "Ga", "rev-vdW-DF2": -1.5, "RPBE": -1.2, "BEEF-vdW": -1.44, "r²SCAN+rVV10": -1.68}, {"member": "Ge", "BEEF-vdW": 0.2}, {"member": "As", "rev-vdW-DF2": 0.0, "BEEF-vdW": 0.02}, {"member": "Br", "note": "At 0.0 Å the guest lies 2.0 Å off the site, beside or over the vacancy, rather than in it. The state at 2.3 Å isn't the lowest that was found. A structure with the guest over 2.4 Å from the site lies 3.45 eV lower, in rev-vdW-DF2 on the structures' mesh, and such structures weren't sought for themselves.", "rev-vdW-DF2": 4.13, "RPBE": 4.74, "BEEF-vdW": 4.33, "r²SCAN+rVV10": 4.54}, {"member": "Zr", "RPBE": -0.4, "BEEF-vdW": -0.5}, {"member": "Nb", "rev-vdW-DF2": -0.6, "RPBE": -0.6}, {"member": "Mo"}, {"member": "Rh", "rev-vdW-DF2": -0.02, "RPBE": -0.02, "BEEF-vdW": -0.01, "r²SCAN+rVV10": -0.02}, {"member": "Pd"}, {"member": "Ag", "rev-vdW-DF2": 1.77, "RPBE": 1.83, "BEEF-vdW": 1.86, "r²SCAN+rVV10": 1.85}, {"member": "In", "rev-vdW-DF2": -1.01, "RPBE": -0.6, "BEEF-vdW": -0.98, "r²SCAN+rVV10": -1.11}, {"member": "Sn", "RPBE": 0.8}, {"member": "Sb", "rev-vdW-DF2": -0.5}, {"member": "I", "note": "At 0.0 Å the guest lies 1.6 Å off the site, beside or over the vacancy, rather than in it. The state at 0.0 Å isn't the lowest that was found. A structure with the guest over 2.4 Å from the site lies 0.06 eV lower, in rev-vdW-DF2 on the structures' mesh, and such structures weren't sought for themselves.", "rev-vdW-DF2": 3.5, "RPBE": 4.1, "BEEF-vdW": 3.59, "r²SCAN+rVV10": 3.79}, {"member": "Ta"}, {"member": "W"}, {"member": "Ir"}, {"member": "Pt", "rev-vdW-DF2": -0.02, "RPBE": -0.02, "BEEF-vdW": 0.03, "r²SCAN+rVV10": -0.03}]}, {"quantity": "the energy at the outer site over that at the inner, in eV", "methods_and_checks": ["Plane-wave PAW DFT in VASP 6.6.1, with its usual datasets at 450 eV. rev-vdW-DF2 made the structures, from the proposals of the learned potential PET-MAD. RPBE, BEEF-vdW and r²SCAN+rVV10 are single points on those, with all lengths scaled to each one's own lattice. The face is an ideal one, in a small cell with no other defect, and energies are electronic unless they say otherwise. The outer site is that element's outermost, and the inner one the deepest that was calculated on the same sublattice, each with its depth under the face's outermost atoms. B, C, N, O, P, S, the halogens, Ga, As, In and Sb are counted from their hydrides less H2, H from H2, Mn from its free atom, and the rest from their solids. Our check against measurements, mostly quoted ones, had only lone atoms in pure metals, with no halogen and only two on a lattice site. It added the interstitials' zero-point energies. For the deepest H's energy against the enthalpy of solution in the bulk, in 14 cases (H), rev-vdW-DF2 was off by a mean 0.11 eV (24% of their mean size), and by 21% in the changes between them, which met our mark. The first figure is 42% in RPBE, 52% in BEEF-vdW and 23% in r²SCAN+rVV10. For the face's state against the deepest, beside the enthalpy of segregation, in 15 cases (C, S, Si and H), rev-vdW-DF2 was off by a mean 0.29 eV (23% of their mean size), and by 56% in the changes between them, which missed our mark. The first figure is 25% in RPBE, 25% in BEEF-vdW and 30% in r²SCAN+rVV10. Those on a lattice site were off by 0.70 eV (50%) and 0.75 eV (79%), against measurements that we had marked beforehand as weak."], "members": [{"member": "H", "note": "At 0.0 Å the guest lies 2.2 Å off the site, at the side of the vacancy, whose own cost these energies include. At 4.4 Å the guest lies 1.1 Å off the site, at the side of the vacancy, whose own cost these energies include. The state at 0.3 Å isn't the lowest that was found. A structure with the guest over 2.4 Å from the site lies 0.09 eV lower, in rev-vdW-DF2 on the structures' mesh, and such structures weren't sought for themselves.", "rev-vdW-DF2": -2.1, "RPBE": -1.97, "BEEF-vdW": -2.09, "r²SCAN+rVV10": -2.17}, {"member": "B", "note": "The state at 2.3 Å has one of the film's atoms 1.3 Å off its site, so its energy includes that rearrangement.", "rev-vdW-DF2": -1.72, "RPBE": -1.61, "BEEF-vdW": -1.64, "r²SCAN+rVV10": -1.82}, {"member": "C", "note": "At 0.0 Å the guest lies 1.9 Å off the site, beside or over the vacancy, rather than in it. At 4.4 Å the guest lies 1.6 Å off the site, beside or over the vacancy, rather than in it. The state at 2.3 Å isn't the lowest that was found. A structure with one of the film's atoms moved by over 1.5 Å lies 0.63 eV lower, in rev-vdW-DF2 on the structures' mesh, and such structures weren't sought for themselves.", "rev-vdW-DF2": -2.61, "RPBE": -2.46, "BEEF-vdW": -2.51, "r²SCAN+rVV10": -2.73}, {"member": "N", "note": "At 0.0 Å the guest lies 1.9 Å off the site, beside or over the vacancy, rather than in it. At 4.4 Å the guest lies 1.7 Å off the site, beside or over the vacancy, rather than in it.", "rev-vdW-DF2": -3.18, "RPBE": -3.05, "BEEF-vdW": -3.11, "r²SCAN+rVV10": -3.27}, {"member": "O", "note": "At 0.0 Å the guest lies 2.2 Å off the site, beside or over the vacancy, rather than in it. At 4.4 Å the guest lies 1.0 Å off the site, beside or over the vacancy, rather than in it. The state at 0.3 Å isn't the lowest that was found. A structure with the guest over 2.4 Å from the site lies 0.07 eV lower, in rev-vdW-DF2 on the structures' mesh, and such structures weren't sought for themselves. The state at 2.3 Å isn't the lowest that was found. A structure with the guest over 2.4 Å from the site lies 1.59 eV lower, in rev-vdW-DF2 on the structures' mesh, and such structures weren't sought for themselves.", "rev-vdW-DF2": -3.29, "RPBE": -3.25, "BEEF-vdW": -3.26, "r²SCAN+rVV10": -3.37}, {"member": "F", "note": "At 0.0 Å the guest lies 2.3 Å off the site, beside or over the vacancy, rather than in it.", "rev-vdW-DF2": -4.27, "RPBE": -4.33, "BEEF-vdW": -4.23, "r²SCAN+rVV10": -4.36}, {"member": "Mg", "rev-vdW-DF2": -1.77, "RPBE": -1.51, "BEEF-vdW": -1.55, "r²SCAN+rVV10": -1.79}, {"member": "Al", "rev-vdW-DF2": -1.13, "RPBE": -0.91, "BEEF-vdW": -0.91, "r²SCAN+rVV10": -1.13}, {"member": "Si", "rev-vdW-DF2": -1.45, "RPBE": -1.3, "BEEF-vdW": -1.27, "r²SCAN+rVV10": -1.51}, {"member": "P", "rev-vdW-DF2": -2.33, "RPBE": -2.23, "BEEF-vdW": -2.21, "r²SCAN+rVV10": -2.49}, {"member": "Ti", "rev-vdW-DF2": -0.4, "RPBE": -0.29}, {"member": "Mn", "rev-vdW-DF2": -0.31, "RPBE": -0.4, "BEEF-vdW": -0.4}, {"member": "Co", "note": "The state at 2.3 Å has a moment in r²SCAN+rVV10 that differs from rev-vdW-DF2's by over 0.8 μB, so that method's structure may differ too. The state at 2.3 Å has almost no net moment in rev-vdW-DF2, and a second start, from scratch, found no lower state. The state at 4.4 Å has a moment in r²SCAN+rVV10 that differs from rev-vdW-DF2's by over 0.8 μB, so that method's structure may differ too. The state at 4.4 Å has almost no net moment in rev-vdW-DF2, and a second start, from scratch, found no lower state.", "r²SCAN+rVV10": -0.48}, {"member": "Ni", "rev-vdW-DF2": -0.64, "RPBE": -0.59}, {"member": "Cu", "rev-vdW-DF2": -1.06, "RPBE": -0.99, "BEEF-vdW": -1.02, "r²SCAN+rVV10": -1.02}, {"member": "Zn", "rev-vdW-DF2": -1.43, "RPBE": -1.31, "BEEF-vdW": -1.34, "r²SCAN+rVV10": -1.39}, {"member": "Ga", "rev-vdW-DF2": -1.62, "RPBE": -1.47, "BEEF-vdW": -1.48, "r²SCAN+rVV10": -1.6}, {"member": "Ge", "rev-vdW-DF2": -2.0, "RPBE": -1.83, "BEEF-vdW": -1.83, "r²SCAN+rVV10": -2.02}, {"member": "As", "rev-vdW-DF2": -2.6, "RPBE": -2.46, "BEEF-vdW": -2.42, "r²SCAN+rVV10": -2.74}, {"member": "Br", "note": "At 0.0 Å the guest lies 2.0 Å off the site, beside or over the vacancy, rather than in it. The state at 2.3 Å isn't the lowest that was found. A structure with the guest over 2.4 Å from the site lies 3.45 eV lower, in rev-vdW-DF2 on the structures' mesh, and such structures weren't sought for themselves.", "rev-vdW-DF2": -5.24, "RPBE": -5.39, "BEEF-vdW": -5.29, "r²SCAN+rVV10": -5.78}, {"member": "Zr", "rev-vdW-DF2": -1.45, "RPBE": -1.27, "BEEF-vdW": -1.2, "r²SCAN+rVV10": -1.55}, {"member": "Nb", "BEEF-vdW": -0.19, "r²SCAN+rVV10": -0.4}, {"member": "Mo", "rev-vdW-DF2": 0.1, "RPBE": 0.16, "BEEF-vdW": 0.19, "r²SCAN+rVV10": 0.09}, {"member": "Rh", "RPBE": -0.42, "r²SCAN+rVV10": -0.42}, {"member": "Pd", "rev-vdW-DF2": -1.02, "BEEF-vdW": -1.06, "r²SCAN+rVV10": -1.05}, {"member": "Ag", "rev-vdW-DF2": -1.82, "RPBE": -1.83, "BEEF-vdW": -1.86, "r²SCAN+rVV10": -1.86}, {"member": "In", "rev-vdW-DF2": -2.57, "RPBE": -2.41, "BEEF-vdW": -2.39, "r²SCAN+rVV10": -2.58}, {"member": "Sn", "rev-vdW-DF2": -2.7, "RPBE": -2.48, "BEEF-vdW": -2.45, "r²SCAN+rVV10": -2.72}, {"member": "Sb", "rev-vdW-DF2": -3.01, "RPBE": -2.78, "BEEF-vdW": -2.71, "r²SCAN+rVV10": -3.09}, {"member": "I", "note": "At 0.0 Å the guest lies 1.6 Å off the site, beside or over the vacancy, rather than in it. The state at 0.0 Å isn't the lowest that was found. A structure with the guest over 2.4 Å from the site lies 0.06 eV lower, in rev-vdW-DF2 on the structures' mesh, and such structures weren't sought for themselves.", "rev-vdW-DF2": -5.11, "RPBE": -5.07, "BEEF-vdW": -4.96, "r²SCAN+rVV10": -5.51}, {"member": "Ta", "RPBE": -0.06, "BEEF-vdW": 0.01, "r²SCAN+rVV10": -0.2}, {"member": "W", "BEEF-vdW": 0.4}, {"member": "Ir", "rev-vdW-DF2": -0.16, "RPBE": -0.17, "BEEF-vdW": -0.16, "r²SCAN+rVV10": -0.19}, {"member": "Pt", "rev-vdW-DF2": -0.81, "RPBE": -0.82, "BEEF-vdW": -0.83}]}]}